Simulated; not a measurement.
{"formula": "SrZrPd2Sb2", "space_group": "P-3m1", "property": "orbital make-up of the electronic states", "method": {"name": "r²SCAN, with Löwdin's projections of the states", "program": "our DFT code", "known_error": "In our tests on 61 crystals, our DFT code and VASP agreed within 0.05 eV on a centre and 1 point on a share nine times in ten, but another choice of orbitals often changes a share by 10 to 60% of itself, and typically moves a centre by 0.1 eV, or by 0.3 for an early metal's d and 0.7 for a metal's p."}, "notes": ["Our DFT code projects the states on free atoms' orbitals, made orthogonal by Löwdin's method, and our own script averages over energy, so counts and shares are approximate.", "A shell's centre is the mean energy of the middle 80% of its filled states, over all its element's atoms, and its marks are the means around their 10% and 90% points. Its count includes its share of the bonds, so a formally empty shell has one too.", "Energies are from the Fermi level, and states are counted down to −12 eV, or −17 for Zr 4d, Sb 5s and Sb 5p. A shell may have gaps between its marks, so its centre is a mean and needn't be a level. Weight in a distant band can pull a mark far out, and the centre too.", "Densities of states are of both spins, and are converged to about 5%, except beside narrow peaks and in dips. Those at the Fermi level are averaged over about 0.1 eV, so beside a steep edge they take in its tail.", "The rest of the states lies in shells that aren't named, such as most elements' outer s, or in no orbital, as between the atoms. Most metals' empty p shells aren't projected on, so their neighbours' counts and shares take in part of that weight.", "The empty d shell of Sr is projected on for the shares, and not for the counts.", "The d shell of Sr is wide enough to take in part of the neighbours' states, so its weight at the Fermi level can be too high.", "These states are calculated without spin–orbit coupling, which would split Sb 5p."], "values": {"filled_shells": {"Zr 4d": {"electrons_per_atom": 2.9, "centre_eV": -2.98, "lower_mark_eV": -6.4, "upper_mark_eV": -0.6}, "Pd 4d": {"electrons_per_atom": 9.4, "centre_eV": -3.6, "lower_mark_eV": -5.0, "upper_mark_eV": -1.8}, "Sb 5s": {"electrons_per_atom": 1.6, "centre_eV": -10.05, "lower_mark_eV": -10.7, "upper_mark_eV": -5.7}, "Sb 5p": {"electrons_per_atom": 4.0, "centre_eV": -3.28, "lower_mark_eV": -5.4, "upper_mark_eV": -0.9}}, "states_at_the_fermi_level_per_eV_per_atom": 0.48, "mean_states_per_eV_per_atom_in_ranges_from_the_fermi_level": {"−1.5 to 0 eV": 0.42, "−0.3 to 0 eV": 0.32, "0 to 0.3 eV": 0.59, "0 to 1.5 eV": 0.56}, "shares_at_the_fermi_level_percent": {"Zr 4d": 50, "Pd 4d": 18, "Sb 5p": 14, "Sr 4d": 10, "Sb 5s": 1, "the rest": 7}, "states_at_the_fermi_level_per_eV_per_atom_of_its_element": {"Sr 4d": 0.29, "Zr 4d": 1.45, "Pd 4d": 0.26, "Sb 5s": 0.012, "Sb 5p": 0.2}}, "structure": {"cell": {"a": 4.553, "c": 7.91}, "sites": [["Sr", "1a", 0, 0, 0], ["Zr", "1b", 0, 0, 0.5], ["Pd", "2d", "1/3", "2/3", 0.3523], ["Sb", "2d", "1/3", "2/3", 0.7318]], "relaxed_in": "r²SCAN", "starting_structure": "a calculated one from the Alexandria database"}, "ground_state": {"method": "r²SCAN", "program": "our DFT code", "energy_above_hull_meV_per_atom": 8, "magnetic_order": "none"}, "notes_on_the_results": {"notes": ["Within 1.5 eV of the Fermi level the density of states, per eV and atom and averaged over about 0.1 eV, is highest (1.39) at +1.35 eV. Within 1.5 eV of the Fermi level it is lowest (0.14) at +0.75 eV."]}, "run_times": {"this_property": ["Our DFT code, r²SCAN single point with density of states, 2 runs (6 atoms, 405 k-points, 2,601-point k-mesh for the density of states): 13 to 14 s each on 16 vCPUs (AMD EPYC).", "Of these, the runs added for the analysis of the shells (methods run: r²SCAN) used 3.5 vCPU-minutes.", "Of these, the runs added for the analysis of the Fermi level (methods run: r²SCAN) used 3.7 vCPU-minutes.", "A calculation may also rest on runs that weren't added for it."]}}